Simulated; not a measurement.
{"formula": "BaCuZnP2", "space_group": "C2/m", "property": "optical response and colour of a metal", "method": {"name": "r²SCAN", "program": "dft", "known_error": "In our tests on 21 metals, its reflectance near 633 nm missed the measured one by 4 percentage points in the median, but by 19 to 28 in copper, TiN and AuAl₂, and in an earlier test by 38 in VN."}, "notes": ["The spectrum is that of independent particles, without local fields or spin–orbit coupling. The free electrons' damping isn't calculated, but taken as 0.1 eV. The transitions between bands are smeared by 0.1 eV, and their lifetimes, which would smooth peaks and dips, are left out.", "A reflectance is a flat surface's at normal incidence, and the colour is that of its mirror reflection in daylight. They and ε are means over polarisations. The film is free-standing and has that mean ε, and the sunlight is AM1.5G. The sphere is far smaller than the wavelength, and a value for a range is a mean over photon energy. The dip is the lowest clear local minimum from 390 to 750 nm, and its place is only rough.", "r²SCAN puts the filled d bands of Cu too high, so any transitions from them begin too low, in a true metal by some tenths of an eV.", "The lowest plasmon is taken as the first energy at which ε₁ rises through zero with an ε₂ under 2, or under 5 if that zero is sharp. The strongest peak of energy loss can lie far higher. Over 8 eV ε₁ often grazes zero, so the plasmon can be many eV wide, and another zero could have counted. Its energy hasn't been tested against measurement."], "structure": {"cell": {"a": 11.908, "b": 4.012, "c": 9.14, "beta": 94.98}, "sites": [["Ba", "4i", 0.1546, 0, 0.1743], ["Cu", "4i", 0.1785, 0, 0.5642], ["Zn", "4i", 0.439, 0, 0.3083], ["P", "4i", 0.1284, 0, 0.8138], ["P", "4i", 0.3769, 0, 0.5583]], "relaxed_in": "r²SCAN", "starting_structure": "a calculated one from the Alexandria database"}, "values": {"unscreened_plasma_energy_of_free_electrons_eV": 2.57, "least_unscreened_plasma_energy_over_polarisations_eV": 0.94, "polarisation_of_plasmon_and_onset": "in the direction in which the crystal conducts best", "lowest_plasmon_eV": 12.83, "interband_onset_eV": null, "reflectance_percent": {"450 nm": 33, "550 nm": 30, "633 nm": 30, "650 nm": 30}, "permittivity_at_633_nm": {"ε1": 8.3, "ε2": 5.7}, "dip_in_reflectance": {"wavelength_nm": 740, "reflectance_percent": 26}, "interband_ε2": {"0.5 eV": 6.6, "0.75 eV": 8.2, "1 eV": 10, "1.25 eV": 6.6, "1.5 eV": 6.4, "2 eV": 5.8, "3 eV": 9.0, "5 eV": 10}, "colour_CIELAB": {"L*": 62, "a*": 2, "b*": -4, "C*": 4}, "sunlight_absorbed_by_an_opaque_piece_percent": 66, "daylight_through_a_10_nm_film_percent": 52, "width_of_hyperbolic_range_eV": 0.42, "absorption_of_a_small_sphere_in_water_um2_per_um3": {"400 to 700 nm": 9.5, "700 to 1350 nm": 8.1}, "mean_interband_ε2_from_800_to_2500_nm": 7.7}, "ground_state": {"method": "r²SCAN", "program": "dft", "energy_above_hull_meV_per_atom": 94, "magnetic_order": "none"}, "notes_on_the_results": {"notes": ["The free electrons' plasma energy is 2.57 eV (3.1 along b, 3.0 along a and 0.9 perpendicular to the ab plane). The plasmon is given for light polarised in the direction in which the crystal conducts best. That polarisation's ε₁ first rises through zero at 1.10 eV, but with an ε₂ of 6.6 that is too damped to count as a plasmon. The lowest zero that is sharp, or has little loss, is the plasmon at 12.83 eV.", "Up to 8 eV, the mean ε₂ of the transitions between bands has local peaks of 10 at 1.0 eV and 11 at 4.7 eV. For light polarised in the direction in which the crystal conducts best, the ε₂ of the transitions between bands is already over 1 at 0.3 eV, the lowest energy that is looked at, so no onset is given. A clear window, in which it stays under 1 just above the plasmon, is looked for only where the plasmon lies under 5 eV.", "At 633 nm, depending on the polarisation, the reflectance runs from 27 to 32%, a contrast of 5 points.", "Between 0.5 and 5 eV, a small sphere of it in water absorbs with its most prominent peak at 1.57 eV, where its cross-section for each volume is 8.8 μm² per μm³ and ε is 0.70 + 9.1i for the polarisation that absorbs most. By 5 eV that cross-section has risen further, to 47. The sphere's plasmon needs ε₁ near −3.5 and a small ε₂.", "From 0.3 eV, the lowest energy that is looked at, to 0.72 eV the crystal is hyperbolic: ε₁ is negative for one polarisation and positive for another, and in both larger in size than ε₂. The loss matters least at 0.44 eV, where ε is −40 + 18i along b and 12 + 4.8i along c. Its upper end is set by the negative ε₁, and just beyond it ε is −7.7 + 7.9i along b."]}, "run_times": {"this_property": ["r²SCAN single point with independent-particle optics (10 atoms, 288 k-points, 144-point k-mesh for the optics, 124 bands, k·p interpolation between the k-points): 34 s on 16 vCPUs (Intel Xeon)."]}}